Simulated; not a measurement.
{"formula": "Cu3Au6Ga2", "space_group": "P-1", "property": "relaxed structure and formation energy", "method": {"name": "r²SCAN", "program": "dft", "known_error": "On alloys and other crystals with few anions or none in our tests, it missed measured formation enthalpies by 0.05 eV per atom and volumes by 1.5% on average. Its competing phases and elements may have used any of our builds. Put on one zero, their energies agreed within 0.13 meV per atom in nine of ten, but about one magnetic run in fifty ended in another state."}, "notes": ["A learned potential took the relaxation's first steps, and DFT finished it. No distortion of lower symmetry was looked for, except any that an order of spins or orbitals brings, so the crystal may be unstable against one.", "The values with spin–orbit coupling rest on a further run, with no atom moved. All the others leave it out.", "The hull is built from a list of measured and predicted phases of these elements, in the same method. Most of those were relaxed by a learned potential and then loosely by DFT, which in a few left the potential's cell as it was.", "In our tests the cohesive energies of 22 transition metals missed by 0.4 eV per atom on average, and a compound carries its elements' errors in proportion.", "The states at the Fermi level are averaged over about 0.1 eV.", "A label such as Cu1 counts that element's sites, in the structure's order.", "The formation energy is relative to fcc Cu, fcc Au and α-Ga.", "Our list of phases has no other structure of this formula, so none was compared."], "structure": {"cell": {"a": 4.913, "b": 6.182, "c": 6.505, "alpha": 107.92, "beta": 108.21, "gamma": 97.57}, "sites": [["Cu", "1a", 0, 0, 0], ["Cu", "2i", 0.2843, 0.4513, 0.1005], ["Au", "2i", 0.1615, 0.6062, 0.7482], ["Au", "2i", 0.3771, 0.2601, 0.435], ["Au", "2i", 0.3865, 0.0883, 0.8073], ["Ga", "2i", 0.1245, 0.8082, 0.3108]], "relaxed_in": "r²SCAN", "before_relaxation": {"source": "a calculated one from the Alexandria database", "space_group": "P-1", "cell": {"a": 5.114, "b": 6.257, "c": 6.414, "alpha": 108.98, "beta": 107.14, "gamma": 97.24}, "sites": [["Cu", "1a", 0, 0, 0], ["Cu", "2i", 0.2974, 0.449, 0.1039], ["Au", "2i", 0.1558, 0.6069, 0.7551], ["Au", "2i", 0.3703, 0.2642, 0.4406], ["Au", "2i", 0.3824, 0.0783, 0.8022], ["Ga", "2i", 0.1245, 0.8096, 0.313]]}}, "values": {"formation_energy_eV_per_atom": -0.073, "energy_above_hull_meV_per_atom": 41, "cohesive_energy_eV_per_atom": 3.52, "band_gap_eV": 0.0, "states_at_fermi_level_per_eV_per_atom": 0.27, "unenhanced_sommerfeld_coefficient_mJ_per_K2_per_mol_of_atoms": 0.64, "density_g_per_cm3": 14.53, "volume_Å3_per_atom": 15.71, "magnetic_order": "none", "formation_energy_with_spin_orbit_eV_per_atom": -0.08, "band_gap_with_spin_orbit_eV": 0.0, "states_at_fermi_level_with_spin_orbit_per_eV_per_atom": 0.28, "dimensions_of_bonding": 3, "is_polar": false, "nearest_neighbours_Å": {"Cu–Ga": 2.57, "Au–Ga": 2.61}, "neighbours": {"Cu1": "2 Ga at 2.60 Å, 8 Au at 2.67 to 3.07 Å and 2 Cu at 2.73 Å [cuboctahedron]", "Cu2": "2 Ga at 2.57 and 2.63 Å, 7 Au at 2.68 to 2.86 Å and 3 Cu (1 at 2.73, 1 at 2.91 and 1 at 2.92 Å) [cuboctahedron]", "Au1": "1 Ga at 2.61 Å, 4 Cu at 2.68 to 2.85 Å and 6 Au at 2.88 to 3.02 Å", "Au2": "3 Ga (2 at 2.66 and 1 at 3.42 Å), 3 Cu (1 at 2.68, 1 at 2.73 and 1 at 2.80 Å) and 6 Au at 2.80 to 3.02 Å", "Au3": "3 Ga (1 at 2.61, 1 at 2.80 and 1 at 2.91 Å), 4 Cu at 2.67 to 3.07 Å and 5 Au at 2.86 to 3.00 Å [cuboctahedron]", "Ga": "3 Cu (1 at 2.57, 1 at 2.60 and 1 at 2.63 Å) and 8 Au (6 at 2.61 to 2.91 and 2 at 3.41 to 3.42 Å)"}, "shortest_distances_of_other_pairs_Å": {"Ga–Ga": 3.5}, "lowest_mixture_of_other_formulas": [{"formula": "CuAu", "space_group": "P4/mmm", "share_of_atoms": 0.545, "formation_energy_eV_per_atom": -0.055, "structure_is_from": "the Materials Project"}, {"formula": "Au3Ga2", "space_group": "Pnma", "share_of_atoms": 0.455, "formation_energy_eV_per_atom": -0.187, "structure_is_from": "Alexandria"}], "energy_above_that_mixture_meV_per_atom": 41}, "notes_on_the_results": {"notes": ["No lower state came from starting with parallel spins."]}, "run_times": {"relaxation_and_ground_state": ["The learned potential PET-MAD, first guess at the structure, which DFT may not use (11 atoms): 13 s on 4 vCPUs (Intel Xeon).", "r²SCAN single point (11 atoms, 60 k-points, spin-polarised): 25 s on 4 vCPUs (AMD EPYC).", "r²SCAN single point, 4 runs (11 atoms): from 8 s (200 k-points, light settings) to 26 s (560 k-points) on 16 vCPUs (AMD EPYC), summing to 69 s.", "r²SCAN relaxation, 2 runs (11 atoms): 31 s (240 k-points, 8 steps) and 46 s (560 k-points, 6 steps) on 16 vCPUs (AMD EPYC).", "r²SCAN single point with band energies (11 atoms, 288 k-points, bands at 664 k-points): 30 s on 16 vCPUs (AMD EPYC).", "r²SCAN single point with density of states (11 atoms, 120 k-points, 960-point k-mesh for the density of states): 24 s on 16 vCPUs (AMD EPYC).", "r²SCAN+SOC single point with density of states (11 atoms, 120 k-points, 960-point k-mesh for the density of states): 58 s on 16 vCPUs (AMD EPYC).", "Together these used 71 vCPU-minutes."]}}